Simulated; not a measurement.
{"formula": "Zr6CON", "space_group": "P4_2nm", "property": "Bader charges", "method": {"name": "r²SCAN, with Bader's analysis of the density", "program": "our DFT code", "known_error": "In our tests on over 100 crystals, our DFT code's and VASP's mean charges of an element differed by 0.01 e in the median, and by about 0.3 e at most, in perchlorates, where our DFT code's match a calculation with all the electrons."}, "notes": ["Sites are numbered by element in the order of the structure's list, and are given only where an element's atoms differ by 0.05 e or more.", "A Bader charge is not an oxidation state: in a salt it's usually smaller, and in an alloy it also counts how the atoms share the space.", "Our own script averages the atoms' charges, and gives any maximum of the density on a bond between two like atoms of a non-metal or metalloid to those atoms.", "Electrons between the atoms, as in an electride, count as an atom's unless the density has a maximum there."], "values": {"mean_charges_e": {"Zr": 0.99, "C": -2.4, "O": -1.52, "N": -2.01}, "charges_of_unlike_sites_e": {"Zr1": 0.94, "Zr2": 1.05, "Zr3": 0.97}, "mean_basin_volumes_Å3": {"Zr": 18.2, "C": 15.3, "O": 10.8, "N": 12.5}}, "structure": {"cell": {"a": 5.437, "c": 9.981}, "sites": [["Zr", "4c", 0.2022, 0.2022, 0], ["Zr", "4c", 0.205, 0.205, 0.3303], ["Zr", "4c", 0.2059, 0.2059, 0.664], ["C", "2a", 0, 0, 0.8312], ["O", "2a", 0, 0, 0.4986], ["N", "2a", 0, 0, 0.1645]], "relaxed_in": "r²SCAN", "starting_structure": "a calculated one from the Alexandria database"}, "ground_state": {"method": "r²SCAN", "program": "our DFT code", "energy_above_hull_meV_per_atom": 31, "magnetic_order": "none"}, "run_times": {"this_property": ["Our DFT code, r²SCAN single point with Bader charges (18 atoms, 294 k-points): 84 s on 4 vCPUs (AMD EPYC)."]}}